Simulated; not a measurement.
{"formula": "CdP2", "space_group": "P4_32_12", "property": "orbital make-up of the electronic states", "method": {"name": "r²SCAN, with Löwdin's projections of the states", "program": "our DFT code", "known_error": "In our tests on 61 crystals, our DFT code and VASP agreed within 0.05 eV on a centre and 1 point on a share nine times in ten, but another choice of orbitals often changes a share by 10 to 60% of itself, and typically moves a centre by 0.1 eV, or by 0.3 for an early metal's d and 0.7 for a metal's p."}, "notes": ["Our DFT code projects the states on free atoms' orbitals, made orthogonal by Löwdin's method, and our own script averages over energy, so counts and shares are approximate.", "A shell's centre is the mean energy of the middle 80% of its filled states, over all its element's atoms, and its marks are the means around their 10% and 90% points. Its count includes its share of the bonds, so a formally empty shell has one too.", "In our tests against measurement (in arXiv:1505.05245 and arXiv:2007.11150), r²SCAN put the d states of Zn and Cd 1.6 to 3.2 eV too high.", "Energies are from the valence-band top, and states are counted down to −17 eV. A shell may have gaps between its marks, so its centre is a mean and needn't be a level. Weight in a distant band can pull a mark far out, and the centre too.", "The shares of the highest filled and the lowest empty state are means over any states that are degenerate with them. Those within 0.3 eV can differ, since a flatter band nearby can outweigh that state.", "The remaining notes are on the crystal's structure and ground state.", "The gap in r²SCAN is typically 20 to 30% too narrow, by our tests."], "caution": "Some of these results are doubtful; see the notes after them.", "values": {"filled_shells": {"Cd 4d": {"electrons_per_atom": 10.0, "centre_eV": -8.36, "lower_mark_eV": -8.8, "upper_mark_eV": -7.8}, "P 3p": {"electrons_per_atom": 3.8, "centre_eV": -3.34, "lower_mark_eV": -8.5, "upper_mark_eV": -0.6}}, "shares_within_0.3_eV_of_the_valence_band_top_percent": {"P 3p": 86, "Cd 4d": 3, "the rest": 11}, "shares_within_0.3_eV_of_the_conduction_band_bottom_percent": {"P 3p": 49, "Cd 4d": 1, "the rest": 50}, "shares_of_the_highest_filled_state_percent": {"P 3p": 87, "Cd 4d": 3, "the rest": 10}, "shares_of_the_lowest_empty_state_percent": {"P 3p": 49, "Cd 4d": 1, "the rest": 50}}, "structure": {"cell": {"a": 5.318, "c": 19.835}, "sites": [["Cd", "8b", 0.1264, 0.3478, 0.2016], ["P", "8b", 0.0202, 0.0231, 0.6261], ["P", "8b", 0.1925, 0.7147, 0.4348]], "relaxed_in": "r²SCAN", "starting_structure": "a calculated one from the Materials Project"}, "ground_state": {"method": "r²SCAN", "program": "our DFT code", "energy_above_hull_meV_per_atom": 0, "magnetic_order": "none"}, "notes_on_the_results": {"notes": ["The rest of the states lies in shells that aren't named, such as most elements' outer s, or in no orbital, as between the atoms. At the conduction-band bottom it is so large that the named shells are a poor description. Most metals' empty p shells aren't projected on, so their neighbours' counts and shares take in part of that weight."]}, "run_times": {"this_property": ["Our DFT code, r²SCAN single point with density of states (24 atoms, 75 k-points, 363-point k-mesh for the density of states): 54 s on 16 vCPUs (AMD EPYC)."]}}